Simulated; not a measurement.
{"subject": "A step of wet etching: the Si–O bond of Si(CH₃)(OH)₂–OSiH₃, attacked in water by OH⁻ with N(CH₃)₄⁺, with 3 further water molecules", "context": "The cluster is a free molecule that stands for one site of a low-k organosilicate, with no lattice to hold it. The etchant is met in concentrated TMAH. Clusters and etchants are crossed systematically, so this needn't be a workable etch, and one step's rate isn't a film's etch rate.", "cluster_smiles": "C[Si:1](O)(O)[O:2][SiH3]", "etchant_smiles": "[OH-:3].C[N+](C)(C)C", "numbered_atoms": "1 is the centre, 2 leaves it, and 3 or an atom like it attacks. Protons on N, O, S and halogens are free to move, so the names are of the starting forms.", "total_charge": 0, "method": {"search": "A learned potential (OrbMol-v2), with a correction for the solvent that we fitted to DFT, searched at random for the complexes, intermediates and saddles, with protons passing directly or by way of the other molecules. It kept only paths on which the named etchant breaks the named bond, though a water may bind the centre too, and which leave the cluster's other bonds whole. So an attack by another of the molecules, on another bond or on a capping group may be faster. Most of that search ran on a quicker network that we taught to copy the potential, which then refined the lowest. All structures are closed shells, so no path by way of radicals, or of the solid's own electrons and holes, was searched.", "structures_and_vibrations": "B3LYP-D4 in PySCF, in a C-PCM continuum of water with SMD's radii (but at least 2 Å for metals), then converged the lowest candidates, followed each saddle downhill to both its ends by relaxations in short steps, and gave the vibrations, by differences of its forces. Its basis is def2-SVP on H to F, and def2-TZVP on heavier atoms without the main groups' f functions, with diffuse functions on N, chalcogens and halogens. Every structure, vibration and energy here is from DFT or beyond. ", "energies": "Final energies are single points by PySCF, in the def2-TZVPD basis with density fitting, in SMD's continuum of water at 25 °C, with SMD18's radii for Br and I and at least 2 Å for each metal. Elements past Kr have def2's scalar-relativistic core potentials, and there is no other relativity, no spin–orbit coupling and no counterpoise correction. The second continuum is C-PCM, with 1.2 times the van der Waals radii (1.32 Å for H, and at least 2.4 Å for metals) and no surface tensions. The values in a vacuum are on the same structures. There most ions with two or more negative charges don't bind their last electrons, which only the basis holds in. CCSD(T) is a composite estimate of its basis limit in a vacuum, with ωB97M-V's solvation energy added: Hartree–Fock in quadruple zeta, MP2's correlation extrapolated from triple and quadruple zeta (both by PySCF), and Psi4's DLPNO-CCSD(T) less its local MP2 in triple zeta, with its normal cut-offs, but for a tight one on pairs and looser ones on triples. The bases are jun-cc-pV(n+d)Z for H, B to F and Al to Cl, cc-pwCVnZ for the d block, and aug-cc-pwCVnZ less its highest diffuse shell for the heavier p block, with core potentials from Cu on. The d block's outer cores and the heavier p block's d shells are correlated, and other cores are frozen. On 14 small reactions of ours, the local approximation was 0.014 eV (0.6% of their mean size) from canonical CCSD(T) on average, and at most 0.04 eV (3%), and bound every complex a little too weakly.", "charges_and_bond_orders": "Charges, Wiberg's bond orders (both in intrinsic atomic orbitals) and frontier levels are ωB97M-V's in SMD. Atoms are numbered by their lines in that point's own structure, and angles are in degrees.", "free_energies": "A free energy adds to each method's energy the zero-point and thermal terms of a rigid rotor and harmonic oscillator, with Grimme's free-rotor entropy for soft modes, at 1 mol/L. Each state is the lowest arrangement that was found for it, with no symmetry number or entropy of conformers, so values are for one bond. Changes of conformer and of hydrogen bonds, the moves of protons away from an intermediate's centre or within the reactants' and products' complexes, and a metal's uptake of water are all taken to be fast.", "barriers_and_rates": "The barrier is the largest rise in free energy along the path, from the separate reactants, their complex, or any intermediate that is reached before that rise's top. B3LYP-D4, with estimated thermal terms, judges which minima off the path are so reached. But where such a minimum seemed deep enough to raise the barrier, and its way in lay within about 30 kJ/mol of that top, ωB97M-V at 25 °C settles it for all methods. Every method's barrier is along the path that is lowest by ωB97M-V, which needn't be its own lowest. Rates are Eyring's, with no tunnelling or recrossing. The continuum is that of pure water at 25 °C at every temperature, which is a rough stand-in for a hot or concentrated bath, and its own entropy is counted in the energy. Bringing molecules together costs a gas's entropy here, so a barrier from the separate reactants probably grows too fast with temperature, by roughly 15 kJ/mol in 100 K, and these rates give no reliable activation energy."}, "known_errors": "These calculations missed their check against measurements, in every method. On 31 measured rates of molecules in water, ωB97M-V's barriers are 13 kJ/mol (17%) off on average, which is over a hundredfold in rate. It orders 49 of 53 clearly different pairs of molecules' rates rightly, but its differences are about as far off as the measured ones are large. Against 19 etch rates of Si, Ge and their compounds, each taken as one site's barrier, it's 27 kJ/mol (30%) off, and orders only 16 of 21 clear pairs rightly, so it doesn't predict selectivities. Its 22 activation energies are 30 kJ/mol (51%) too low on average. No molecule tested an oxidation, fluoride's attack on Si, or any bond of Si or Ge but Si–O, and nothing tested HfO₂, ZrO₂, a low-k film or any III–V compound but AlN. For Si–O bonds, ωB97M-V's barriers are 13 kJ/mol (19%) too high on average for four methylsiloxanes with H₃O⁺ and OH⁻, but 30 (30%) too low against six etch rates of silica. Water's own path also runs in such a bath, so a barrier above water's doesn't mean that this etchant slows the step. In our own tests, three new searches in place of the one, with an earlier and less thorough way of following them up, moved 102 barriers by 4 kJ/mol (6%) on average, 13 of them by over 10, and by at most 26. Converging and vibrating the structures again in a triple-zeta basis on every atom moved 21 smaller cases' barriers by 1.2 kJ/mol (1.4%) on average, and by at most 4. The forces leave out the grid's response. Adding it, on a finer grid, moved 34 structures' free energies by 0.3 kJ/mol on average (0.4% of a typical barrier), and by at most 3.", "separate_reactants": {"about": "The zero of every level is the cluster alone at 1 mol/L, and the etchant together with its waters at 1 mol/L, each in the continuum. That leaves out the coming together of C₄H₁₂N⁺ and OH⁻ from a dilute bath, whose free energy is +6 kJ/mol by ωB97M-V at 1 mol/L, from three waters round each.", "cluster": {"centre": "Si2", "centre's_charge": 1.86, "centre's_neighbours": [{"atoms": "Si2–O5", "group": "O(Si), which leaves", "length_ang": 1.635, "bond_order": 0.72, "charge": -1.02, "hydrogen_bonds_accepted": 0}, {"atoms": "Si2–C1", "group": "CH₃", "length_ang": 1.839, "bond_order": 0.8, "charge": -0.94, "angle_from_the_leaving_atom": 112}, {"atoms": "Si2–O3", "group": "OH", "length_ang": 1.648, "bond_order": 0.75, "charge": -0.91, "hydrogen_bonds_accepted": 0, "angle_from_the_leaving_atom": 110}, {"atoms": "Si2–O4", "group": "OH", "length_ang": 1.653, "bond_order": 0.74, "charge": -0.92, "hydrogen_bonds_accepted": 0, "angle_from_the_leaving_atom": 104}], "highest_filled_eV": -10.98, "lowest_empty_eV": 0.73}, "etchant_with_its_waters": {"molecules": "C₄H₁₂N⁺ + OH⁻ + 3 H₂O", "highest_filled_eV": -9.823}}, "mechanism": "associative: the centre takes a new group, and the bond breaks afterwards", "lowest_path_found": [{"point": "the reactants' complex", "molecules": "Si₂CH₇O₃⁻ + C₄H₁₂N⁺ + 4 H₂O", "free_energy_at_25_C_kJ_per_mol": {"ωB97M-V": -18.8, "PBE0-D3(BJ)": -19.4, "r²SCAN-D4": -21.6, "LC-ωPBE-D3(BJ)": -16.4, "ωB97M-V in C-PCM": -24.6}, "energy_without_thermal_terms_by_ωB97M-V_kJ_per_mol": -82.7, "centre": "Si2", "centre's_charge": 1.78, "centre's_neighbours": [{"atoms": "Si2–O5", "group": "O(Si), which leaves", "length_ang": 1.67, "bond_order": 0.65, "charge": -1.02, "hydrogen_bonds_accepted": 0}, {"atoms": "Si2–C1", "group": "CH₃", "length_ang": 1.86, "bond_order": 0.77, "charge": -0.94, "angle_from_the_leaving_atom": 107}, {"atoms": "Si2–O3", "group": "OH", "length_ang": 1.66, "bond_order": 0.73, "charge": -0.95, "hydrogen_bonds_accepted": 0, "angle_from_the_leaving_atom": 106}, {"atoms": "Si2–O4", "group": "O", "length_ang": 1.599, "bond_order": 0.92, "charge": -1.03, "hydrogen_bonds_accepted": 3, "angle_from_the_leaving_atom": 109}]}, {"point": "saddle 1", "what": "Between the two ends of its descents, Si2–O14 forms.", "unstable_mode_per_cm": "168i", "that_mode_mostly_changes": ["Si2–O14"], "free_energy_at_25_C_kJ_per_mol": {"ωB97M-V": 42.3, "PBE0-D3(BJ)": 46.5, "r²SCAN-D4": 41.1, "LC-ωPBE-D3(BJ)": 50.0, "ωB97M-V in C-PCM": 34.7}, "energy_without_thermal_terms_by_ωB97M-V_kJ_per_mol": -34.2, "centre": "Si2", "centre's_charge": 1.78, "centre's_neighbours": [{"atoms": "Si2–O5", "group": "O(Si), which leaves", "length_ang": 1.699, "bond_order": 0.62, "charge": -1.03, "hydrogen_bonds_accepted": 0}, {"atoms": "Si2–C1", "group": "CH₃", "length_ang": 1.864, "bond_order": 0.78, "charge": -0.92, "angle_from_the_leaving_atom": 101}, {"atoms": "Si2–O3", "group": "OH", "length_ang": 1.672, "bond_order": 0.72, "charge": -0.92, "hydrogen_bonds_accepted": 0, "angle_from_the_leaving_atom": 96}, {"atoms": "Si2–O4", "group": "OH", "length_ang": 1.663, "bond_order": 0.73, "charge": -0.91, "hydrogen_bonds_accepted": 0, "angle_from_the_leaving_atom": 97}, {"atoms": "Si2–O14", "group": "OH", "length_ang": 2.329, "bond_order": 0.23, "charge": -0.89, "hydrogen_bonds_accepted": 2, "angle_from_the_leaving_atom": 174}]}, {"point": "intermediate 1", "what": "an adduct", "molecules": "Si₂CH₉O₄⁻ + C₄H₁₂N⁺ + 3 H₂O", "free_energy_at_25_C_kJ_per_mol": {"ωB97M-V": 25.0, "PBE0-D3(BJ)": 30.2, "r²SCAN-D4": 28.1, "LC-ωPBE-D3(BJ)": 30.8, "ωB97M-V in C-PCM": 14.3}, "energy_without_thermal_terms_by_ωB97M-V_kJ_per_mol": -54.1, "centre": "Si2", "centre's_charge": 1.76, "centre's_neighbours": [{"atoms": "Si2–O5", "group": "O(Si), which leaves", "length_ang": 1.822, "bond_order": 0.5, "charge": -1.04, "hydrogen_bonds_accepted": 0}, {"atoms": "Si2–C1", "group": "CH₃", "length_ang": 1.886, "bond_order": 0.76, "charge": -0.92, "angle_from_the_leaving_atom": 93}, {"atoms": "Si2–O3", "group": "OH", "length_ang": 1.71, "bond_order": 0.66, "charge": -0.88, "hydrogen_bonds_accepted": 1, "angle_from_the_leaving_atom": 88}, {"atoms": "Si2–O4", "group": "OH", "length_ang": 1.79, "bond_order": 0.53, "charge": -0.9, "hydrogen_bonds_accepted": 1, "angle_from_the_leaving_atom": 171}, {"atoms": "Si2–O7", "group": "OH", "length_ang": 1.706, "bond_order": 0.66, "charge": -0.87, "hydrogen_bonds_accepted": 1, "angle_from_the_leaving_atom": 87}], "imaginary_modes_counted_as_real_per_cm": ["20i"]}, {"point": "saddle 2", "what": "Between the two ends of its descents, Si2–O5 breaks.", "unstable_mode_per_cm": "168i", "that_mode_mostly_changes": ["Si2–O5"], "free_energy_at_25_C_kJ_per_mol": {"ωB97M-V": 28.1, "PBE0-D3(BJ)": 34.2, "r²SCAN-D4": 32.5, "LC-ωPBE-D3(BJ)": 34.1, "ωB97M-V in C-PCM": 25.5}, "energy_without_thermal_terms_by_ωB97M-V_kJ_per_mol": -43.1, "centre": "Si2", "centre's_charge": 1.79, "centre's_neighbours": [{"atoms": "Si2–O5", "group": "O(Si), which leaves", "length_ang": 2.307, "bond_order": 0.22, "charge": -1.05, "hydrogen_bonds_accepted": 1}, {"atoms": "Si2–C1", "group": "CH₃", "length_ang": 1.859, "bond_order": 0.78, "charge": -0.92, "angle_from_the_leaving_atom": 87}, {"atoms": "Si2–O3", "group": "OH", "length_ang": 1.667, "bond_order": 0.73, "charge": -0.92, "hydrogen_bonds_accepted": 0, "angle_from_the_leaving_atom": 80}, {"atoms": "Si2–O4", "group": "OH", "length_ang": 1.707, "bond_order": 0.64, "charge": -0.89, "hydrogen_bonds_accepted": 1, "angle_from_the_leaving_atom": 174}, {"atoms": "Si2–O7", "group": "OH", "length_ang": 1.675, "bond_order": 0.69, "charge": -0.88, "hydrogen_bonds_accepted": 1, "angle_from_the_leaving_atom": 79}], "other_imaginary_modes_counted_as_real_per_cm": ["42i"]}, {"point": "the products' complex", "molecules": "SiCH₆O₃ + C₄H₁₂N⁺ + SiH₃O⁻ + 3 H₂O", "free_energy_at_25_C_kJ_per_mol": {"ωB97M-V": -25.9, "PBE0-D3(BJ)": -29.4, "r²SCAN-D4": -32.4, "LC-ωPBE-D3(BJ)": -23.2, "ωB97M-V in C-PCM": -36.6}, "energy_without_thermal_terms_by_ωB97M-V_kJ_per_mol": -89.0, "centre": "Si2", "centre's_charge": 1.81, "centre's_neighbours": [{"atoms": "Si2–O5", "group": "O(Si), which leaves", "length_ang": 3.546, "bond_order": 0, "charge": -1.03, "hydrogen_bonds_accepted": 3}, {"atoms": "Si2–C1", "group": "CH₃", "length_ang": 1.843, "bond_order": 0.82, "charge": -0.93}, {"atoms": "Si2–O3", "group": "OH", "length_ang": 1.648, "bond_order": 0.74, "charge": -0.92, "hydrogen_bonds_accepted": 1}, {"atoms": "Si2–O4", "group": "OH", "length_ang": 1.652, "bond_order": 0.76, "charge": -0.94, "hydrogen_bonds_accepted": 0}, {"atoms": "Si2–O7", "group": "OH", "length_ang": 1.652, "bond_order": 0.75, "charge": -0.95, "hydrogen_bonds_accepted": 0}], "imaginary_modes_counted_as_real_per_cm": ["6i"]}], "barrier": {"at_25_C_kJ_per_mol": {"ωB97M-V": 61.2, "PBE0-D3(BJ)": 65.8, "r²SCAN-D4": 62.6, "LC-ωPBE-D3(BJ)": 66.4, "ωB97M-V in C-PCM": 59.2}, "range_over_the_methods_kJ_per_mol": 7.2, "that_range_as_percent_of_ωB97M-V's_barrier": 12, "by_ωB97M-V_it_runs": "from the reactants' complex to saddle 1", "its_parts_by_ωB97M-V_kJ_per_mol": {"energy_in_a_vacuum": 53.0, "the_continuum": -4.5, "zero_point_energy": 4.1, "thermal_enthalpy": -6.6, "minus_T_times_entropy": 15.2}, "the_same_rise_by_the_structures'_B3LYP-D4_kJ_per_mol": 80.1}, "rates": [{"celsius": 25, "barrier_by_ωB97M-V_kJ_per_mol": 61.2, "log10_of_the_rate_per_second_with_1_mol_per_L_of_etchant_with_its_parts_together": {"ωB97M-V": 2.1, "PBE0-D3(BJ)": 1.3, "r²SCAN-D4": 1.8, "LC-ωPBE-D3(BJ)": 1.2, "ωB97M-V in C-PCM": 2.4}}, {"celsius": 80, "barrier_by_ωB97M-V_kJ_per_mol": 63.1, "log10_of_the_rate_per_second_with_1_mol_per_L_of_etchant_with_its_parts_together": {"ωB97M-V": 3.5, "PBE0-D3(BJ)": 2.8, "r²SCAN-D4": 3.3, "LC-ωPBE-D3(BJ)": 2.8, "ωB97M-V in C-PCM": 3.8}}], "net_reaction": {"about": "That bond's reaction with the neutral reagent, between separate molecules in the continuum with no explicit water, each at 1 mol/L but for water, which is pure. Against eight measured equilibria, ωB97M-V's net reactions are 28 kJ/mol (109%) too favourable for the four in which HF replaces a borate's OH, and 6 (47%) off on average for the rest.", "smiles": "C[Si](O)(O)O[SiH3] + O >> C[Si](O)(O)O + O[SiH3]", "free_energy_at_25_C_kJ_per_mol": {"ωB97M-V": 4.8, "PBE0-D3(BJ)": 5.0, "r²SCAN-D4": 4.0, "LC-ωPBE-D3(BJ)": 6.6, "CCSD(T)": 6.9, "ωB97M-V in C-PCM": 5.6}, "energy_without_thermal_terms_by_ωB97M-V_kJ_per_mol": 19.6}, "starts_in_the_search": 9529, "series": ["Si–OSiH₃, with OH or CH₃ on the centre, in which what changes is the number of CH₃ groups on the centre", "Si(OH)₂R–OSiH₃, in which what changes is the group R on the centre", "Si(CH₃)(OH)₂–OSiH₃ with each etchant"], "structures_ang": {"the separate cluster": ["C -0.397 -0.706 -1.971", "Si 0.187 -0.639 -0.228", "O 1.637 -1.423 -0.179", "O -0.876 -1.294 0.856", "O 0.368 0.902 0.288", "Si 0.000 2.008 1.450", "H -0.552 -1.749 -2.290", "H -1.351 -0.166 -2.078", "H 0.341 -0.245 -2.646", "H 2.095 -1.509 0.671", "H -1.137 -2.221 0.750", "H 0.542 1.575 2.761", "H 0.614 3.298 1.059", "H -1.471 2.168 1.558"], "the reactants' complex": ["C 3.175 -1.344 1.842", "Si 1.616 -0.839 0.962", "O 0.991 -2.207 0.260", "O 0.561 -0.074 1.889", "O 2.073 0.161 -0.295", "Si 3.040 0.283 -1.607", "O 0.137 2.528 1.629", "C -0.601 1.921 -1.886", "N -1.611 0.813 -1.908", "C -2.141 0.598 -0.521", "C -2.738 1.180 -2.825", "C -0.961 -0.447 -2.394", "O 1.171 0.228 4.465", "O -1.810 -0.966 2.502", "O -1.702 -2.752 0.469", "H 2.950 -2.019 2.684", "H 3.867 -1.868 1.162", "H 3.700 -0.461 2.244", "H 0.020 -2.379 0.308", "H 0.313 1.544 1.711", "H 4.458 0.020 -1.247", "H 2.927 1.657 -2.152", "H 2.633 -0.684 -2.659", "H 0.423 2.897 2.477", "H -1.094 2.835 -1.535", "H 0.205 1.637 -1.202", "H -0.214 2.059 -2.902", "H -2.614 1.527 -0.183", "H -1.303 0.337 0.133", "H -2.872 -0.217 -0.550", "H -3.202 2.102 -2.454", "H -3.466 0.360 -2.828", "H -2.331 1.335 -3.831", "H -1.714 -1.243 -2.412", "H -0.566 -0.268 -3.401", "H -0.151 -0.709 -1.705", "H 0.979 0.104 3.491", "H 2.133 0.151 4.537", "H -1.743 -1.356 3.385", "H -0.881 -0.622 2.289", "H -1.809 -3.655 0.803", "H -1.848 -2.165 1.257"], "saddle 1": ["C -0.476 -3.985 -1.174", "Si 0.181 -2.245 -1.052", "O -0.274 -1.129 -2.212", "O 0.596 -1.674 0.453", "O 1.766 -2.450 -1.627", "Si 3.153 -1.597 -1.698", "O -1.720 -1.549 2.170", "C 1.126 3.782 0.692", "N 0.897 2.318 0.469", "C 0.532 2.080 -0.965", "C 2.149 1.559 0.798", "C -0.219 1.845 1.352", "O -3.066 0.652 -0.541", "O -1.979 -1.737 -0.345", "O -3.430 0.670 2.249", "H 0.307 -4.681 -1.513", "H -0.847 -4.331 -0.197", "H -1.316 -4.042 -1.885", "H -1.190 -0.858 -2.042", "H -3.375 0.787 1.273", "H 4.084 -2.282 -2.630", "H 3.809 -1.507 -0.366", "H 2.929 -0.211 -2.189", "H -1.943 -1.704 1.174", "H 0.205 4.320 0.440", "H 1.949 4.108 0.044", "H 1.385 3.938 1.746", "H -0.389 2.634 -1.184", "H 0.376 1.007 -1.115", "H 1.353 2.440 -1.597", "H 2.412 1.762 1.843", "H 1.952 0.492 0.654", "H 2.948 1.898 0.129", "H 0.068 2.012 2.396", "H -1.121 2.415 1.106", "H -0.381 0.779 1.165", "H -2.644 -0.268 -0.497", "H -2.342 1.248 -0.781", "H -1.894 -2.389 2.619", "H -2.594 -2.413 -0.662", "H -0.120 -1.574 1.107", "H -2.860 -0.117 2.394"], "intermediate 1": ["C 0.247 -0.958 3.808", "Si -0.139 -0.860 1.965", "O 0.926 -1.660 0.894", "O -1.218 -2.288 1.932", "O 0.848 0.653 1.732", "Si 1.850 1.664 2.493", "O -1.486 0.027 1.408", "C 0.574 1.967 -3.572", "N 0.522 1.501 -2.149", "C -0.005 2.604 -1.280", "C 1.900 1.125 -1.694", "C -0.382 0.308 -2.047", "O 0.200 -3.265 -1.228", "O -2.439 -3.230 -0.223", "O -3.529 -0.638 -0.320", "H -0.130 -1.873 4.291", "H -0.206 -0.097 4.328", "H 1.334 -0.903 3.987", "H 1.665 -1.084 0.648", "H -0.801 -3.061 2.336", "H 1.219 2.325 3.672", "H 3.086 0.988 2.987", "H 2.281 2.741 1.559", "H -1.229 0.944 1.240", "H -0.440 2.237 -3.887", "H 0.962 1.150 -4.192", "H 1.237 2.839 -3.629", "H -1.016 2.861 -1.619", "H 0.662 3.468 -1.373", "H -0.026 2.247 -0.244", "H 2.548 2.004 -1.786", "H 1.841 0.801 -0.649", "H 2.266 0.310 -2.330", "H 0.020 -0.489 -2.683", "H -1.383 0.601 -2.385", "H -0.414 -0.017 -1.004", "H 0.496 -2.694 -0.480", "H -0.753 -3.386 -1.037", "H -2.933 -4.021 0.038", "H -1.997 -2.895 0.617", "H -3.334 -1.591 -0.431", "H -2.822 -0.356 0.307"], "saddle 2": ["C -1.308 1.541 2.037", "Si -1.502 -0.306 2.121", "O -1.122 -1.118 3.526", "O -3.199 -0.406 2.263", "O 0.794 -0.419 1.926", "Si 1.961 0.641 2.252", "O -1.346 -1.172 0.696", "C 1.269 0.011 -3.733", "N 1.517 0.150 -2.262", "C 0.417 0.961 -1.643", "C 2.830 0.838 -2.039", "C 1.553 -1.208 -1.630", "O 1.500 -2.977 1.739", "O -4.750 0.887 0.425", "O -3.075 -0.486 -1.406", "H -0.766 1.839 1.128", "H -0.740 1.916 2.903", "H -2.290 2.039 2.035", "H -0.158 -1.219 3.582", "H -3.561 -1.298 2.375", "H 1.974 1.820 1.332", "H 1.874 1.207 3.636", "H 3.317 0.018 2.141", "H -0.410 -1.210 0.444", "H 1.242 1.013 -4.178", "H 0.307 -0.496 -3.877", "H 2.083 -0.580 -4.169", "H -0.536 0.452 -1.824", "H 0.417 1.955 -2.105", "H 0.605 1.038 -0.567", "H 2.789 1.827 -2.510", "H 2.994 0.936 -0.960", "H 3.623 0.230 -2.492", "H 2.362 -1.787 -2.092", "H 0.586 -1.697 -1.802", "H 1.730 -1.088 -0.556", "H 1.239 -2.012 1.808", "H 0.692 -3.426 1.453", "H -4.211 0.463 1.140", "H -4.561 1.834 0.499", "H -3.718 0.049 -0.893", "H -2.425 -0.761 -0.723"], "the products' complex": ["C 2.190 -2.479 -1.726", "Si 2.283 -0.959 -0.687", "O 1.091 -0.984 0.451", "O 3.751 -0.900 0.068", "O 1.073 1.130 1.910", "Si -0.068 1.519 2.984", "O 2.092 0.354 -1.670", "C -3.572 0.750 -1.761", "N -2.340 0.284 -1.047", "C -2.715 -0.249 0.303", "C -1.678 -0.800 -1.845", "C -1.391 1.433 -0.880", "O 3.636 0.672 2.299", "O 1.740 2.602 -0.168", "O -0.517 -3.117 0.984", "H 2.993 -2.488 -2.480", "H 1.225 -2.531 -2.253", "H 2.292 -3.383 -1.106", "H 1.015 -0.168 1.059", "H 3.796 -0.354 0.896", "H 0.509 2.021 4.270", "H -0.982 2.591 2.485", "H -0.938 0.355 3.337", "H 1.991 1.228 -1.209", "H -3.279 1.138 -2.744", "H -4.253 -0.102 -1.873", "H -4.043 1.539 -1.163", "H -3.406 -1.089 0.167", "H -1.803 -0.584 0.809", "H -3.195 0.555 0.874", "H -1.407 -0.392 -2.825", "H -2.384 -1.631 -1.955", "H -0.783 -1.126 -1.306", "H -1.895 2.219 -0.307", "H -1.111 1.801 -1.874", "H -0.508 1.077 -0.343", "H 3.764 0.173 3.120", "H 2.650 0.866 2.257", "H 1.473 2.111 0.670", "H 2.578 3.037 0.047", "H 0.047 -3.769 1.425", "H 0.081 -2.350 0.806"]}, "run_times": ["search by a learned potential (OrbMol-v2) plus a model of solvation (42 atoms): 1,188 s on 32 vCPUs (AMD EPYC).", "convergence of saddles, with the descents to their ends, by B3LYP-D4 in C-PCM water, in PySCF, 2 runs (42 atoms): 1,554 to 1,773 s each on 16 vCPUs (AMD EPYC).", "relaxation of the lowest candidates by B3LYP-D4 in C-PCM water, in PySCF, 3 runs (42 atoms): 1,104 to 1,331 s each on 16 vCPUs (AMD EPYC).", "vibrations by B3LYP-D4 in C-PCM water, in PySCF, 10 runs (42 atoms): 747 to 1,649 s each on 32 vCPUs (AMD EPYC, Intel Xeon).", "search by a learned potential (OrbMol-v2) plus a model of solvation, 3 runs (11 to 28 atoms): 84 to 2,044 s each on 16 vCPUs (AMD EPYC, Intel Xeon).", "relaxation of the lowest candidates by B3LYP-D4 in C-PCM water, in PySCF, 4 runs (3 to 14 atoms): 17 to 193 s each on 4 vCPUs (AMD EPYC).", "vibrations by B3LYP-D4 in C-PCM water, in PySCF, 4 runs (3 to 14 atoms): 7 to 393 s each on 4 vCPUs (AMD EPYC).", "relaxation of the lowest candidates by B3LYP-D4 in C-PCM water, in PySCF (28 atoms): 419 s on 8 vCPUs (AMD EPYC).", "vibrations by B3LYP-D4 in C-PCM water, in PySCF (28 atoms): 659 s on 16 vCPUs (AMD EPYC).", "search by a learned potential (OrbMol-v2) plus a model of solvation, 2 runs (3 to 6 atoms): 10 to 18 s each on 4 vCPUs (AMD EPYC).", "def2-TZVPD single points in PySCF, in four functionals in SMD water, and in ωB97M-V also in C-PCM and a vacuum, 5 runs (42 atoms): 1,554 to 1,782 s each on 8 vCPUs (Intel Xeon).", "def2-TZVPD single points in PySCF, in four functionals in SMD water, and in ωB97M-V also in C-PCM and a vacuum, 5 runs (3 to 28 atoms): 18 to 758 s each on 4 vCPUs (AMD EPYC)."]}